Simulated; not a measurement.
{"material": "amorphous Ca₅₂W₂₇Ni₁₁Hf₁₀", "family": "amorphous metals", "design": {"base": "Ca", "second": "Hf", "second_percent": 10, "third": "Ni", "third_percent": 11, "fourth": "W", "fourth_percent": 27}, "nominal_atomic_percent": {"Ca": 52.0, "Hf": 10.0, "Ni": 11.0, "W": 27.0}, "method": "One cell of this glass, which learned potentials quenched from the melt and DFT then relaxed. One cell's values scatter about the glass's. So fast a quench leaves more disorder than a real glass has, and the composition may really crystallise or unmix. VASP then calculated the cells in r²SCAN at one k-point, without spin. A cell counts as relaxed if no force is over 0.15 eV/Å. For the moduli, our DFT code relaxed the atoms of this cell further, to a tolerance of 0.01 eV/Å, in r²SCAN at one k-point, at VASP's volume and with spin treated as in VASP. Atoms moved by up to 2.73 Å, so the moduli are of a slightly different structure from the other values'. Our DFT code then relaxed the atoms again under each of six strains, at ±1%. A cell gives no moduli if an atom then moves by over 0.15 Å. One k-point is coarse for a metal, so a finer mesh could move the moduli either way. The moduli are Voigt's averages, an upper bound. Neighbours are counted within the mean of their solid-angle shells, and their means are over the atoms. The mean bond length averages each kind of bond's median. The formation energy is from the elements' crystals and molecules, whose runs had their own cutoff and k-meshes, with no correction.", "check_against_measurements": {"summary": "Against measurements on amorphous metals, this method's mean error, and its root-mean-square error in a change, were: density 3% high and 9% (31 cases); Young's modulus 9% low and 17% (58 cases, and 2 with no value). Over amorphous materials of all sorts, they were 1% high and 2% for 50 bond lengths, and 1% high and 13% for 53 coordination numbers. No formation energy or thermal conductivity was compared. Magnetisations were compared almost only for alloys rich in Fe, Co and Ni. The spins start parallel, so a dilute alloy can keep a moment here and really be no ferromagnet, as Co₄₅Y₅₅ did, with 0.12 T. Moduli for which DFT relaxed the atoms under strain, as here, weren't compared with measurements. In those that were, a learned potential proposed how the atoms shift, which relaxes them less fully, and so gives stiffer values. So this record's method is probably further below measured moduli, on average, than that comparison shows.", "properties": {"density": {"bar": "missed, with an error in a change of 9%, against a bar of 5.5% and 80% for predicting no change", "least_change_taken_as_resolved": "10%"}, "Young's modulus": {"bar": "unchecked", "least_change_taken_as_resolved": "22%"}}}, "caution": "Some of these results are doubtful; see the notes after them.", "atoms_in_the_cell": {"Ca": 52, "Hf": 10, "Ni": 11, "W": 27}, "density_g_per_cm3": 5.399, "youngs_modulus_gpa": 25.372, "mean_coordination": 11.94, "mean_bond_length_angstrom": 3.367, "formation_energy_ev_per_atom": 0.273, "bulk_modulus_gpa": 27.697, "shear_modulus_gpa": 9.416, "failures": [], "structure_from_the_learned_potential": {"cubic_cell_side_angstrom": 14.439, "positions_angstrom": {"Ca": [[12.551, 14.324, 8.707], [0.378, 7.859, 5.499], [5.43, 3.945, 3.216], [1.299, 11.748, 9.121], [3.645, 0.739, 3.772], [8.236, 4.35, 5.749], [1.178, 1.431, 8.79], [14.376, 13.655, 12.598], [4.761, 10.566, 13.135], [7.069, 14.072, 11.288], [3.88, 4.241, 6.812], [9.156, 1.779, 8.689], [5.905, 11.057, 9.274], [10.17, 14.007, 0.603], [2.696, 13.284, 0.812], [3.15, 6.584, 2.918], [9.258, 12.463, 8.25], [12.934, 10.976, 6.858], [0.146, 5.03, 7.972], [3.626, 9.082, 6.802], [12.222, 9.963, 3.413], [9.579, 7.88, 0.368], [0.654, 3.876, 4.254], [6.465, 6.871, 7.523], [4.876, 1.715, 9.154], [10.709, 0.237, 11.662], [8.634, 11.115, 12.798], [4.707, 10.349, 2.654], [12.163, 10.487, 14.176], [8.67, 10.785, 2.249], [11.455, 6.17, 5.296], [8.7, 8.85, 9.679], [3.687, 13.261, 6.992], [12.145, 7.687, 8.748], [12.222, 2.917, 1.433], [6.965, 7.738, 3.543], [6.29, 13.133, 0.697], [10.433, 13.493, 4.705], [9.494, 9.295, 6.012], [12.921, 6.627, 1.534], [9.012, 4.781, 1.911], [0.046, 0.167, 5.194], [1.517, 11.45, 4.361], [6.825, 1.067, 6.074], [1.377, 9.206, 1.298], [11.98, 10.83, 10.608], [11.726, 2.626, 6.095], [1.001, 9.672, 12.215], [3.399, 13.998, 11.641], [13.417, 13.346, 1.83], [6.715, 11.773, 5.353], [7.518, 1.395, 2.206]], "Hf": [[0.913, 1.578, 1.664], [0.96, 8.35, 9.081], [7.297, 7.887, 12.606], [6.98, 3.036, 11.448], [12.515, 7.556, 12.447], [5.953, 6.385, 0.547], [1.187, 4.531, 0.813], [3.481, 9.192, 10.208], [9.696, 5.345, 8.726], [9.31, 2.648, 13.629]], "Ni": [[4.338, 8.399, 0.857], [6.616, 9.014, 0.444], [11.878, 4.738, 7.877], [12.588, 0.939, 13.912], [4.597, 1.805, 1.366], [4.753, 7.983, 12.829], [13.52, 1.364, 11.161], [10.354, 8.98, 12.198], [1.812, 1.997, 11.524], [7.731, 0.706, 13.768], [2.716, 3.126, 2.356]], "W": [[7.169, 4.018, 8.813], [0.632, 6.914, 13.531], [2.86, 6.769, 11.484], [3.103, 6.637, 14.171], [3.986, 4.136, 0.361], [4.198, 2.93, 12.069], [9.684, 3.866, 11.061], [0.133, 2.381, 13.443], [6.451, 3.461, 14.272], [2.009, 4.457, 12.594], [12.175, 5.317, 10.746], [7.439, 5.912, 10.546], [13.535, 4.944, 13.224], [12.005, 2.925, 12.5], [5.462, 7.562, 10.386], [11.879, 3.046, 9.752], [5.299, 5.407, 12.464], [5.372, 1.244, 13.615], [0.324, 6.269, 10.905], [3.05, 6.579, 8.982], [9.898, 6.689, 11.534], [8.159, 5.196, 13.204], [14.389, 3.597, 10.851], [4.971, 4.845, 9.834], [10.836, 5.142, 13.449], [2.677, 1.922, 14.041], [2.435, 4.148, 10.088]]}}, "structure_relaxed_by_dft": {"cubic_cell_side_angstrom": 14.285, "positions_angstrom": {"Ca": [[12.459, 14.176, 8.562], [0.429, 7.898, 5.523], [5.487, 3.908, 3.186], [1.157, 11.663, 9.047], [3.805, 0.58, 3.949], [8.278, 4.293, 5.63], [1.211, 1.447, 8.585], [14.251, 13.469, 12.445], [4.836, 10.58, 13.012], [6.962, 13.79, 11.211], [3.769, 4.093, 6.615], [9.179, 1.717, 8.533], [5.972, 10.888, 9.118], [10.031, 13.788, 0.572], [2.642, 13.09, 0.806], [3.126, 6.523, 3.013], [9.196, 12.33, 8.124], [12.743, 10.926, 6.76], [0.13, 5.039, 7.912], [3.66, 9.012, 6.689], [12.128, 9.938, 3.373], [9.479, 7.838, 0.317], [0.468, 4.007, 4.323], [6.363, 6.689, 7.388], [4.896, 1.573, 8.913], [10.507, 0.229, 11.48], [8.573, 10.976, 12.707], [4.598, 10.195, 2.7], [12.137, 10.476, 14.08], [8.584, 10.626, 2.222], [11.375, 6.186, 5.166], [8.599, 8.756, 9.532], [3.683, 12.938, 7.062], [12.021, 7.634, 8.639], [12.144, 2.866, 1.453], [6.909, 7.652, 3.545], [6.217, 13.025, 0.911], [10.289, 13.279, 4.581], [9.38, 9.2, 5.92], [12.739, 6.618, 1.533], [8.974, 4.803, 1.89], [0.18, 0.272, 5.174], [1.499, 11.423, 4.319], [6.932, 0.977, 5.999], [1.313, 9.105, 1.405], [11.865, 10.743, 10.519], [11.491, 2.462, 5.736], [1.19, 9.719, 12.276], [3.377, 13.755, 11.385], [13.348, 13.473, 1.824], [6.649, 11.645, 5.232], [7.563, 1.435, 2.222]], "Hf": [[1.343, 1.702, 1.864], [1.001, 8.304, 9.237], [7.091, 7.821, 12.419], [6.917, 2.862, 11.341], [12.335, 7.53, 12.346], [5.852, 6.355, 0.56], [1.151, 4.542, 0.878], [3.48, 9.237, 10.083], [9.657, 5.262, 8.609], [9.202, 2.619, 13.523]], "Ni": [[4.243, 8.32, 0.845], [6.544, 8.924, 0.416], [11.733, 4.508, 7.625], [12.336, 0.887, 13.651], [4.212, 1.695, 1.518], [4.578, 7.952, 12.682], [13.342, 1.299, 11.029], [10.224, 8.922, 12.038], [1.668, 1.859, 11.336], [7.521, 0.795, 13.586], [2.788, 3.452, 2.7]], "W": [[7.204, 3.872, 8.681], [0.638, 6.918, 13.378], [2.739, 6.75, 11.294], [3.024, 6.566, 14.023], [3.852, 3.948, 0.374], [4.08, 2.922, 11.792], [9.61, 3.77, 10.958], [0.087, 2.318, 13.437], [6.266, 3.459, 14.073], [1.908, 4.375, 12.472], [11.993, 5.241, 10.639], [7.36, 5.749, 10.444], [13.404, 4.9, 13.137], [11.844, 2.877, 12.336], [5.309, 7.392, 10.226], [11.804, 2.976, 9.563], [5.146, 5.321, 12.313], [5.112, 1.215, 13.597], [0.203, 6.172, 10.808], [3.178, 6.57, 8.841], [9.774, 6.639, 11.297], [7.997, 5.131, 13.049], [14.216, 3.53, 10.741], [4.978, 4.555, 9.6], [10.727, 5.139, 13.275], [2.585, 1.826, 13.69], [2.479, 4.115, 9.911]]}}, "notes_on_the_results": {"known_limit": "A later test found that the cells of amorphous Ca₅₂W₂₇Ni₁₁Hf₁₀ have partly unmixed. On average, Ca is 91% of the atoms in a cell's richer half and 29% in the other, where a random mix would give about 61% and 43%. The means over the cells may therefore depend on their size, and needn't be a uniform film's."}, "run_times": ["tight r²SCAN relaxation in our DFT code, 6 runs (100 atoms): 137 to 504 s each on 16 vCPUs (AMD EPYC, Intel Xeon).", "r²SCAN relaxations in our DFT code at a strain of each sign, 26 runs (100 atoms): 160 to 402 s each on 16 vCPUs (AMD EPYC, Intel Xeon)."]}